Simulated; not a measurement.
{"formula": "K2Os3NbO12", "space_group": "C2", "property": "orbital make-up of the electronic states", "method": {"name": "r²SCAN, with Löwdin's projections of the states", "program": "our DFT code", "known_error": "In our tests on 61 crystals, our DFT code and VASP agreed within 0.05 eV on a centre and 1 point on a share nine times in ten, but another choice of orbitals often changes a share by 10 to 60% of itself, and typically moves a centre by 0.1 eV, or by 0.3 for an early metal's d and 0.7 for a metal's p."}, "notes": ["Our DFT code projects the states on free atoms' orbitals, made orthogonal by Löwdin's method, and our own script averages over energy, so counts and shares are approximate.", "A shell's centre is the mean energy of the middle 80% of its filled states, over all its element's atoms, and its marks are the means around their 10% and 90% points. Its count includes its share of the bonds, so a formally empty shell has one too.", "What a shell has below the lowest energy that is counted, as in the 2s bands of N, O and F, is left out, so its count can be short.", "Energies are from the valence-band top, and states are counted down to −12 eV, or −17 for K 3p. A shell may have gaps between its marks, so its centre is a mean and needn't be a level. Weight in a distant band can pull a mark far out, and the centre too.", "The shares of the highest filled and the lowest empty state are means over any states that are degenerate with them. Those within 0.3 eV can differ, since a flatter band nearby can outweigh that state.", "The rest of the states lies in shells that aren't named, such as most elements' outer s, or in no orbital, as between the atoms. Most metals' empty p shells aren't projected on, so their neighbours' counts and shares take in part of that weight.", "These states are calculated without spin–orbit coupling, which would split Os 5d, and could mix or swap the make-up of the band edges.", "The remaining notes are on the crystal's structure and ground state.", "The magnetic orders were compared without spin–orbit coupling, which is strong on Os, and can change which is lowest.", "r²SCAN can choose the wrong magnetic order, or give one to a crystal that really has none."], "caution": "The crystal's structure or ground state is in some doubt; see the notes after the results.", "structure": {"cell": {"a": 12.341, "b": 7.194, "c": 7.26, "beta": 124.25}, "sites": [["K", "4c", 0.109, 0, 0.3547], ["Os", "2a", 0, 0.4257, 0], ["Os", "4c", 0.2424, 0.1771, 0.9812], ["Nb", "2b", 0, 0.4561, 0.5], ["O", "4c", 0.0674, 0.4193, 0.3127], ["O", "4c", 0.1163, 0.2215, 0.0466], ["O", "4c", 0.1226, 0.2214, 0.6814], ["O", "4c", 0.1241, 0.6085, 0.0543], ["O", "4c", 0.1311, 0.6229, 0.6953], ["O", "4c", 0.1905, 0.9215, 0.9527]], "relaxed_in": "r²SCAN", "starting_structure": "a calculated one from the Alexandria database"}, "values": {"filled_shells": {"K 3p": {"electrons_per_atom": 6.0, "centre_eV": -13.47, "lower_mark_eV": -13.5, "upper_mark_eV": -13.4}, "Os 5d": {"electrons_per_atom": 5.1, "centre_eV": -5.2, "lower_mark_eV": -8.2, "upper_mark_eV": -0.4}, "Nb 4d": {"electrons_per_atom": 2.5, "centre_eV": -4.99, "lower_mark_eV": -7.4, "upper_mark_eV": -2.8}, "O 2p": {"electrons_per_atom": 4.8, "centre_eV": -4.23, "lower_mark_eV": -7.4, "upper_mark_eV": -1.9}}, "shares_within_0.3_eV_of_the_valence_band_top_percent": {"O 2p": 48, "Os 5d": 47, "Nb 4d": 2, "the rest": 3}, "shares_within_0.3_eV_of_the_conduction_band_bottom_percent": {"Os 5d": 49, "O 2p": 45, "Nb 4d": 2, "the rest": 3}, "shares_of_the_highest_filled_state_percent": {"Os 5d": 48, "O 2p": 47, "Nb 4d": 1, "the rest": 4}, "shares_of_the_lowest_empty_state_percent": {"Os 5d": 49, "O 2p": 44, "Nb 4d": 3, "the rest": 3}}, "ground_state": {"method": "r²SCAN", "program": "our DFT code", "energy_above_hull_meV_per_atom": 39, "magnetic_order": "antiferromagnetic"}, "notes_on_the_results": {"notes": ["The highest energy at which K 3p holds most of the states is −13.40 eV, and the next band begins 4.20 eV above that.", "The remaining notes are on the crystal's structure and ground state.", "The crystal's relaxation began in space group R-3m with 18 atoms in the primitive cell, and didn't keep that symmetry.", "Against the structure on which the magnetic orders were first compared, the lowest one's relaxation shifts atoms by up to 0.52 Å.", "Without a U, the gap in r²SCAN of a compound with moments on an open d shell can be several times too narrow."]}, "run_times": {"this_property": ["Our DFT code, r²SCAN single point with density of states (36 atoms, 108 k-points, 405-point k-mesh for the density of states, spin-polarised): 7.9 min on 16 vCPUs (Intel Xeon)."]}}